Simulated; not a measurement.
{"formula": "FrYS4", "space_group": "P4/nbm", "property": "refractive index and optical absorption", "method": {"name": "r²SCAN+rVV10 by independent particles, moved to HSE06's gap, without excitons, local fields, phonons or spin–orbit coupling", "program": "dft", "known_error": "In our tests on 54 crystals with direct gaps over 1.2 eV, it missed the refractive index measured below the gap by 3% on average, while Abbe numbers were about a quarter too high, and absorption near the edge was often only half the measured."}, "notes": ["Local fields, which are strong in a molecule or a molecular ion, would lower the index most along its bonds, and can halve the birefringence.", "The onsets share the error of HSE06's gap. In our tests on 150 semiconductors to which it gave 1 to 4 eV, HSE06 missed the measured gap by 0.3 eV on average, and was up to about 1 eV too narrow in ionic ones.", "The remaining notes are on the crystal's structure and ground state.", "Nearly all the compounds of Fr from which the hull is built are copies of like elements' compounds, so a missing competing phase is likelier than usual.", "The gap in r²SCAN+rVV10 is typically 20 to 30% too narrow, by our tests."], "values": {"refractive_index_at_long_wavelengths": 2.33, "electronic_permittivity": 5.41, "refractive_index_at_589_nm": 2.45, "refractive_index_at_589_nm_by_polarisation": {"across c": 2.54, "along c": 2.24}, "birefringence_at_long_wavelengths": 0.263, "birefringence_at_589_nm": 0.308, "abbe_number": null, "onset_of_direct_absorption_at_1_per_μm_eV": 3.18, "onset_above_band_gap_eV": 1.18, "onset_of_direct_absorption_at_10_per_μm_eV": 3.71, "direct_absorption_at_589_nm_per_μm": 0, "efficiency_of_an_ideal_solar_cell_0.5_μm_thick_by_direct_absorption_percent": 2.1}, "structure": {"origin_choice": 2, "cell": {"a": 5.953, "c": 8.735}, "sites": [["Fr", "2a", 0.25, 0.25, 0], ["Y", "2b", 0.25, 0.25, 0.5], ["S", "8m", 0.125, 0.875, 0.3158]], "relaxed_in": "r²SCAN+rVV10", "starting_structure": "a guess, made by putting other elements into another crystal's structure, with its cell estimated from like compounds, by learned potentials and a fit to DFT's volumes"}, "ground_state": {"method": "r²SCAN+rVV10", "program": "dft", "energy_above_hull_meV_per_atom": 0, "magnetic_order": "none"}, "notes_on_the_results": {"notes": ["Every transition is moved up by 0.61 eV, which makes the least direct gap 2.00 eV, as in HSE06. That is also its band gap.", "The transition across r²SCAN+rVV10's least direct gap, at Γ, is forbidden or nearly so: its Kane energy 2|p|²/m is under 0.01 eV. The first transition at that point whose mean Kane energy is 1 eV or more lies 2.59 eV higher.", "Direct absorption that is under 1 per μm, but can still matter in a thick piece, begins at the least direct gap of 2.00 eV.", "The polarisations' onsets lie close together: their spread, from where one reaches 1 per μm to where all do, is 0.02 eV.", "Up to 9 eV, the mean ε₂, smoothed by 0.1 eV, has peaks of 10 at 5.9 eV and 6.5 at 8.1 eV.", "The mean index rises by 0.1014 from 656 to 486 nm, for an Abbe number of 14.3, which doesn't count, since the crystal absorbs at or near those wavelengths.", "Sunlight (AM1.5G) offers 14.6 mA/cm² above the band gap of 2.00 eV, of which a film 500 nm thick on a mirror, with no reflection at its front, absorbs 1.4. With only the radiative loss of a perfect absorber with that gap, a film's efficiency would be 2.1%."]}, "run_times": {"this_property": ["HSE06 single point with band energies (12 atoms, 75 k-points, bands at 5 k-points): 16 s on 32 vCPUs (Intel Xeon).", "r²SCAN+rVV10 single point with independent-particle optics, 2 runs (12 atoms, 64 k-points): 21 s (1 k-point for the optics, 29 empty bands) and 8.0 min (67 empty bands, k·p interpolation between the k-points) on 4 vCPUs (Intel Xeon).", "Together these used 42 vCPU-minutes."]}}